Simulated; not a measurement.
{"formula": "CdZn2Te3", "space_group": "Cc", "property": "point defect", "of": {"defect": "Li on Cd's site"}, "method": {"name": "HSE06 supercell at one k-point, with the atoms held where r²SCAN+rVV10 left them after a search in PBEsol, and corrected for its size", "program": "VASP 6.6.1, with our DFT code for the band gap and the permittivities, and pydefect 0.10.1 for the correction"}, "notes": ["Charges from +1 to −1 were calculated, in a supercell of 48 atoms whose images lie 11.6 Å apart. There, at one mean-value k-point, away from Γ, VASP relaxed eight defect structures with PBEsol, and then, with r²SCAN+rVV10, the best at each charge that the defect held. A relaxation stops, often at its first step in the second functional, once it is predicted to gain under 4 meV more in the first or 8 meV in the second, and that gain is counted. One that runs out of steps may have up to 50 meV left. The size correction (after Kumagai and Oba) uses a static permittivity of 10.4 to 10.5 by axis.", "Only the nearest neighbours are listed, so longer bonds may be left out.", "A shallow level's depth isn't the hybrid's own, since the model takes its mass and permittivity from the study in r²SCAN.", "The remaining notes are on the crystal's structure and ground state.", "The gap in r²SCAN+rVV10 is typically 20 to 30% too narrow, by our tests.", "With spin–orbit coupling a gap in r²SCAN+rVV10 is usually too narrow, so it needn't be nearer the real one than the gap without."], "caution": "Some of these results are doubtful; see the notes after them.", "structure": {"cell": {"a": 7.614, "b": 13.23, "c": 7.596, "beta": 109.18}, "sites": [["Cd", "4a", 0, 0.086, 0], ["Zn", "4a", 0.0006, 0.4169, 0.0019], ["Zn", "4a", 0.0008, 0.2542, 0.5026], ["Te", "4a", 0.1092, 0.4183, 0.3699], ["Te", "4a", 0.133, 0.2598, 0.8716], ["Te", "4a", 0.1357, 0.0927, 0.3904]], "relaxed_in": "r²SCAN+rVV10", "starting_structure": "a calculated one from the Alexandria database"}, "values": {"host_band_gap_eV": 2.01, "stable_charges": [0, -1], "transition_levels": [{"charges": "0/-1", "above_valence_band_eV": 0.06, "below_conduction_band_eV": 1.96, "kind": "shallow acceptor"}]}, "ground_state": {"method": "r²SCAN+rVV10", "program": "our DFT code", "energy_above_hull_meV_per_atom": 5, "magnetic_order": "none"}, "notes_on_the_results": {"notes": ["VASP then ran HSE06 on two of the defect's structures and on the perfect cell, with the atoms held. Those are the states that were stable in r²SCAN or might become so, and the hybrid hasn't tested any other charge. The valence-band top is the perfect cell's highest level, moved by r²SCAN's step from its k-point to the true top, and the gap of 2.0 eV is HSE06's by our DFT code. These values leave out spin–orbit coupling, which narrows the ground state's gap by 0.27 eV.", "As the Fermi level rises through the gap, the defect's charge goes from 0 to −1. (0/−1) is shallow: no deeper state of its hole was found, and a hydrogen-like model with a calculated band mass of 0.45 free-electron masses binds it by roughly 0.056 eV. No positive state was found to be stable in the gap.", "Counting from the valence-band top, the study from r²SCAN+rVV10's energies, in the same gap, has (0/−1) shallow, about 0.056 eV from the valence-band top by a hydrogen-like model.", "At a charge of −1, it has 4 Te at 2.71 Å, where Cd had 4 Te at 2.81 Å.", "In HSE06 some of the charge is in a band at a charge of 0, so that state is left out.", "These further numbers aren't settled. A state at a charge of 0 isn't counted, since some of the charge is in a band. If it is counted, then by HSE06's own states, at 0 and −1, (0/−1) lies 0.19 eV above the valence-band top. The energy of so spread a hole depends on the cell. At its one k-point, the perfect crystal's highest filled level lies 0.08 eV below the valence-band top, and the hole gains up to 0.09 eV by exchange with itself."], "on_the_method": {"known_error": "Only two deep acceptors' levels were checked, which were 0.06 and 0.13 eV deeper than measured."}}, "run_times": {"this_property": ["Our DFT code, r²SCAN single point, 2 runs (12 atoms): 14 s (3×3×3 k-mesh) and 1.9 min (5×5×5 k-mesh) on 4 vCPUs.", "Our DFT code, r²SCAN single point with band energies (12 atoms, 3×3×3 k-mesh, bands at 72 k-points): 14 s on 16 vCPUs (AMD EPYC).", "Our DFT code, r²SCAN single point with band energies (12 atoms, 3×3×3 k-mesh, bands at 5 k-points): 17 s on 4 vCPUs (Intel Xeon Platinum 8488C).", "Our DFT code, HSE06 single point (12 atoms, 3×3×3 k-mesh): 80 s on 16 vCPUs (Intel Xeon).", "Our DFT code, r²SCAN single point with band energies (12 atoms, 4×4×4 k-mesh, bands at 4 k-points): 27 s on 4 vCPUs (Intel Xeon Platinum 8488C).", "Our DFT code, r²SCAN DFPT Γ-point phonons, permittivity and Born charges with their ground state (12 atoms, 36 k-points, 135-point k-mesh for the density and further k-points of its own for the field's response): 2.5 min on 16 vCPUs (AMD EPYC).", "pydefect, finite-size charge corrections, 8 runs: 2 s each on 4 vCPUs (AMD EPYC), summing to 16 s.", "Its runs, timed or not, include those on the perfect crystal, and the semilocal search for the defect's structures."]}}